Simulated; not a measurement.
{"formula": "BaSr2Mg2In2", "space_group": "R-3m", "property": "electric field gradients and quadrupole couplings", "method": {"name": "r²SCAN", "program": "dft", "known_error": "In our tests on 74 crystals, 83 quadrupole couplings of various elements lay typically 10% from the measured ones, and within 25% four times in five, though small ones can be far off."}, "notes": ["The gradients are for atoms at rest. Vzz is the tensor's principal value of largest size. A coupling is the size of eQVzz/h, for the isotope's tabulated quadrupole moment Q (Stone, IAEA, INDC(NDS)-0833, 2021).", "Spin–orbit coupling is left out, which can move the gradients at and beside In. In our tests it moved some heavy elements' by next to nothing, and Bi's in Bi₂Se₃ by over half."], "caution": "Some of these results are doubtful; see the notes after them.", "structure": {"cell": {"a": 5.233, "c": 32.042}, "sites": [["Ba", "3a", 0, 0, 0], ["Sr", "6c", 0, 0, 0.1286], ["Mg", "6c", 0, 0, 0.4072], ["In", "6c", 0, 0, 0.2535]], "relaxed_in": "r²SCAN", "starting_structure": "a calculated one from the Alexandria database"}, "values": {"sites": {"Ba": {"Vzz_1e21_V_per_m2": -1.46, "asymmetry": 0.0, "isotope": "137Ba", "quadrupole_coupling_size_MHz": 8.34, "highest_NQR_line_MHz": 4.17}, "Sr": {"Vzz_1e21_V_per_m2": 1.58, "asymmetry": 0.0, "isotope": "87Sr", "quadrupole_coupling_size_MHz": 11.6, "highest_NQR_line_MHz": 1.94}, "Mg": {"Vzz_1e21_V_per_m2": 2.68, "asymmetry": 0.0, "isotope": "25Mg", "quadrupole_coupling_size_MHz": 12.9, "highest_NQR_line_MHz": 3.86}, "In": {"Vzz_1e21_V_per_m2": 3.85, "asymmetry": 0.0, "Vzz_axis": "along c", "isotope": "115In", "quadrupole_coupling_size_MHz": 71.9, "highest_NQR_line_MHz": 12.0}}}, "ground_state": {"method": "r²SCAN", "program": "dft", "energy_above_hull_meV_per_atom": 39, "magnetic_order": "none"}, "notes_on_the_results": {"notes": ["By Löwdin's projections, In's p orbital along the axis of Vzz holds 1.04 electrons, and the two across it 1.07 each on average. These counts move charge from anions to cations, so they compare only between sites with like neighbours, and to about 0.03 electron. In our tests an imbalance of under 0.2 electron followed the gradient poorly.", "At Ba, Sr and Mg, a coarser mesh of k-points may change the gradient by up to a quarter, or by 0.04 × 10²¹ V/m² where it is small."]}, "run_times": {"this_property": ["r²SCAN single point with electric field gradients (7 atoms, 2,000 k-points): 15 s on 16 vCPUs (AMD EPYC).", "r²SCAN single point with electric field gradients (7 atoms, 800 k-points): 25 s on 4 vCPUs (AMD EPYC).", "r²SCAN single point (7 atoms, 432 k-points): 21 s on 4 vCPUs (AMD EPYC).", "Together these used 7.1 vCPU-minutes."]}}